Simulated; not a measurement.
{"material": "amorphous Hf₀.₅Mg₀.₅O₀.₉₁N₀.₃₉ on 4H-SiC", "family": "amorphous insulators on GaN and silicon carbide", "design": {"channel": "4H-SiC", "host": "Hf", "guest": "Mg", "share": 0.5, "nitrogen": 0.3}, "what": "one periodic stack of amorphous Hf₀.₅Mg₀.₅O₀.₉₁N₀.₃₉ and 4H-SiC(0001), with two interfaces", "formula": "Hf24Mg24C120H24N22O51Si120", "method": "Quenched from the melt with the learned potential PET-MAD, and partly relaxed in r²SCAN with the channel's inner planes held. The barriers use this stack's line-up, HSE06 edges for the channel, and dielectric-dependent PBE0 edges for the vibrating glass. The channel is two mirrored halves, whose backs are capped with hydrogen and face each other across a gap.", "check_against_measurements": {"summary": "Barriers for holes were compared with 18 photoemission values from three groups, mostly of simple oxides on GaN. A change of insulator within one group's values was 0.63 eV off, against 1.03 eV for predicting no change, but among the metal oxides alone it was hardly better than predicting no change. Barriers for electrons failed the same check (1.6 eV off, no better than no change), and oxynitrides, the interface's own dipole and the other properties are unchecked.", "properties": {"barrier for holes": {"bar": "missed, with an error in a change of 0.63 eV, where 0.5 was allowed and predicting no change gives 1.03", "least_change_taken_as_resolved": "0.65 eV"}}, "failed": {"barrier for electrons": "an error in a change of 1.63 eV, against a bar of 0.50 and 1.60 for predicting no change"}}, "known_limit": "Against 12 measured cases on GaN and SiC, ten of this method's conduction edges were within about 0.8 eV, as often high as low. MgO's was about 3 eV too low, and that of an oxide of Al and Ti 1.5 eV too high. So a change in the barrier for electrons between insulators was no better than predicting none.", "caveats": ["By our own rule, a cell is partly crystallised if its cations' strongest Bragg peak is over half a perfect crystal's. Glassy ones have 0.15 to 0.4 of it, and some lie between.", "The hybrid's gaps of these glasses can miss those of real films by about 2 eV either way. Silica's is 9.9 eV against a measured 8.9 (Afanas'ev and Stesmans, 2000), and MgO's barriers on GaN are 2.3 eV for holes and 0.1 for electrons, against a measured 1.2 and 2.8 (Supardan and colleagues, 2019)."], "why_null": "On GaN, this method put the conduction edge about 3 eV too low for MgO, and 1.5 eV too high for an oxide of Al and Ti, so it gives no barrier for electrons for insulators like those.", "against_photoemission": "This very pair wasn't compared. In the check's Al₂Hf₂O₇ on 4H-SiC, the insulator's conduction edge over the channel's valence edge is 0.24 eV below one group's measured value, and the barrier for holes is 1.01 eV above one group's measured value. In the check's HfO₂ on 4H-SiC, the insulator's conduction edge over the channel's valence edge is 0.23 eV above one group's measured value, and the barrier for holes is 0.57 eV above one group's measured value. Nitrogen moves the valence edge, and this design may miss by another amount.", "quench_ps": 13.8, "partly_crystallised": false, "strongest_bragg_peak_of_the_cations": 0.249, "barriers_ev": {"electrons": null, "holes": 1.545}, "r2scan_gap_at_one_k_point_ev": 2.033, "largest_force_left_ev_angstrom": 0.087, "structure_from_learned_potential": {"lattice_angstrom": [[9.228, 5.328, 0.0], [-9.228, 5.328, 0.0], [0.0, 0.0, 46.055]], "sites_fractional": [["Si", 0.0023, 0.5009, 0.5951], ["Si", 0.1694, 0.8331, 0.5975], ["Si", 0.9989, 0.9978, 0.5955], ["Si", 0.1676, 0.3321, 0.5935], ["Si", 0.3348, 0.6672, 0.5949], ["Si", 0.3366, 0.1649, 0.5959], ["Si", 0.5048, 0.4985, 0.5943], ["Si", 0.6667, 0.8329, 0.5947], ["Si", 0.5011, 0.0019, 0.597], ["Si", 0.669, 0.3336, 0.5963], ["Si", 0.8357, 0.6678, 0.5948], ["Si", 0.833, 0.1661, 0.5954], ["C", 0.1683, 0.6671, 0.582], ["C", 0.3343, 0.998, 0.5819], ["C", 0.1675, 0.1654, 0.5818], ["C", 0.3344, 0.4999, 0.5815], ["C", 0.5002, 0.8338, 0.582], ["C", 0.5016, 0.3309, 0.5812], ["C", 0.6696, 0.6684, 0.581], ["C", 0.8338, 0.0004, 0.5816], ["C", 0.6681, 0.1661, 0.582], ["C", 0.8361, 0.501, 0.5817], ["C", 0.0033, 0.8339, 0.582], ["C", 0.0001, 0.3324, 0.5818], ["Si", 0.1669, 0.6673, 0.5407], ["Si", 0.3335, 0.9995, 0.541], ["Si", 0.167, 0.1663, 0.5405], ["Si", 0.3334, 0.5, 0.5403], ["Si", 0.4998, 0.8337, 0.5407], ["Si", 0.5003, 0.3323, 0.5406], ["Si", 0.6674, 0.6671, 0.5403], ["Si", 0.8332, 0.0001, 0.5405], ["Si", 0.6664, 0.1663, 0.5409], ["Si", 0.8336, 0.5001, 0.5407], ["Si", 0.001, 0.8336, 0.5408], ["Si", 0.9994, 0.3329, 0.5403], ["C", 0.1667, 0.5, 0.5268], ["C", 0.3333, 0.8333, 0.5268], ["C", 0.1667, 1.0, 0.5268], ["C", 0.3333, 0.3333, 0.5268], ["C", 0.5, 0.6667, 0.5268], ["C", 0.5, 0.1667, 0.5268], ["C", 0.6667, 0.5, 0.5268], ["C", 0.8333, 0.8333, 0.5268], ["C", 0.6667, 1.0, 0.5268], ["C", 0.8333, 0.3333, 0.5268], ["C", 0.0, 0.6667, 0.5268], ["C", 0.0, 0.1667, 0.5268], ["Si", 0.1667, 0.5, 0.4857], ["Si", 0.3333, 0.8333, 0.4857], ["Si", 0.1667, 1.0, 0.4857], ["Si", 0.3333, 0.3333, 0.4857], ["Si", 0.5, 0.6667, 0.4857], ["Si", 0.5, 0.1667, 0.4857], ["Si", 0.6667, 0.5, 0.4857], ["Si", 0.8333, 0.8333, 0.4857], ["Si", 0.6667, 1.0, 0.4857], ["Si", 0.8333, 0.3333, 0.4857], ["Si", 0.0, 0.6667, 0.4857], ["Si", 0.0, 0.1667, 0.4857], ["C", 0.1667, 0.6667, 0.472], ["C", 0.3333, 0.0, 0.472], ["C", 0.1667, 0.1667, 0.472], ["C", 0.3333, 0.5, 0.472], ["C", 0.5, 0.8333, 0.472], ["C", 0.5, 0.3333, 0.472], ["C", 0.6667, 0.6667, 0.472], ["C", 0.8333, 0.0, 0.472], ["C", 0.6667, 0.1667, 0.472], ["C", 0.8333, 0.5, 0.472], ["C", 0.0, 0.8333, 0.472], ["C", 0.0, 0.3333, 0.472], ["Si", 0.1667, 0.6667, 0.431], ["Si", 0.3333, 0.0, 0.431], ["Si", 0.1667, 0.1667, 0.431], ["Si", 0.3333, 0.5, 0.431], ["Si", 0.5, 0.8333, 0.431], ["Si", 0.5, 0.3333, 0.431], ["Si", 0.6667, 0.6667, 0.431], ["Si", 0.8333, 0.0, 0.431], ["Si", 0.6667, 0.1667, 0.431], ["Si", 0.8333, 0.5, 0.431], ["Si", 0.0, 0.8333, 0.431], ["Si", 0.0, 0.3333, 0.431], ["C", 1.0, 0.5, 0.4175], ["C", 0.1667, 0.8333, 0.4175], ["C", 0.0, 0.0, 0.4175], ["C", 0.1667, 0.3333, 0.4175], ["C", 0.3333, 0.6667, 0.4175], ["C", 0.3333, 0.1667, 0.4175], ["C", 0.5, 0.5, 0.4175], ["C", 0.6667, 0.8333, 0.4175], ["C", 0.5, 1.0, 0.4175], ["C", 0.6667, 0.3333, 0.4175], ["C", 0.8333, 0.6667, 0.4175], ["C", 0.8333, 0.1667, 0.4175], ["Si", 1.0, 0.5, 0.3763], ["Si", 0.1667, 0.8333, 0.3763], ["Si", 0.0, 0.0, 0.3763], ["Si", 0.1667, 0.3333, 0.3763], ["Si", 0.3333, 0.6667, 0.3763], ["Si", 0.3333, 0.1667, 0.3763], ["Si", 0.5, 0.5, 0.3763], ["Si", 0.6667, 0.8333, 0.3763], ["Si", 0.5, 1.0, 0.3763], ["Si", 0.6667, 0.3333, 0.3763], ["Si", 0.8333, 0.6667, 0.3763], ["Si", 0.8333, 0.1667, 0.3763], ["C", 0.1667, 0.6667, 0.3627], ["C", 0.3333, 0.0, 0.3627], ["C", 0.1667, 0.1667, 0.3627], ["C", 0.3333, 0.5, 0.3627], ["C", 0.5, 0.8333, 0.3627], ["C", 0.5, 0.3333, 0.3627], ["C", 0.6667, 0.6667, 0.3627], ["C", 0.8333, 0.0, 0.3627], ["C", 0.6667, 0.1667, 0.3627], ["C", 0.8333, 0.5, 0.3627], ["C", 0.0, 0.8333, 0.3627], ["C", 0.0, 0.3333, 0.3627], ["H", 0.1667, 0.6667, 0.3394], ["H", 0.3333, 0.0, 0.3394], ["H", 0.1667, 0.1667, 0.3394], ["H", 0.3333, 0.5, 0.3394], ["H", 0.5, 0.8333, 0.3394], ["H", 0.5, 0.3333, 0.3394], ["H", 0.6667, 0.6667, 0.3394], ["H", 0.8333, 0.0, 0.3394], ["H", 0.6667, 0.1667, 0.3394], ["H", 0.8333, 0.5, 0.3394], ["H", 0.0, 0.8333, 0.3394], ["H", 0.0, 0.3333, 0.3394], ["Si", 0.0001, 0.5065, 0.9995], ["Si", 0.1653, 0.844, 0.0006], ["Si", 0.9964, 0.0086, 0.9995], ["Si", 0.1645, 0.3397, 0.001], ["Si", 0.3309, 0.6731, 0.9996], ["Si", 0.3326, 0.1739, 0.9997], ["Si", 0.5008, 0.507, 0.9999], ["Si", 0.6647, 0.8419, 0.9983], ["Si", 0.4953, 0.0054, 0.9999], ["Si", 0.6658, 0.3421, 1.0], ["Si", 0.8322, 0.6737, 0.0009], ["Si", 0.8313, 0.1737, 0.9993], ["C", 0.1654, 0.6745, 0.0132], ["C", 0.3319, 0.0061, 0.0139], ["C", 0.1641, 0.1715, 0.0136], ["C", 0.3334, 0.5072, 0.0134], ["C", 0.4981, 0.839, 0.0129], ["C", 0.4996, 0.34, 0.014], ["C", 0.666, 0.6749, 0.0131], ["C", 0.8302, 0.0057, 0.0132], ["C", 0.6633, 0.1717, 0.0129], ["C", 0.8339, 0.5069, 0.0135], ["C", 0.9984, 0.8412, 0.0134], ["C", 0.9977, 0.3392, 0.0139], ["Si", 0.1665, 0.6679, 0.0545], ["Si", 0.3334, 0.0009, 0.0548], ["Si", 0.166, 0.1672, 0.0545], ["Si", 0.3336, 0.5013, 0.0545], ["Si", 0.4999, 0.8343, 0.0543], ["Si", 0.4999, 0.3344, 0.0546], ["Si", 0.6664, 0.6683, 0.0544], ["Si", 0.8328, 0.0008, 0.0543], ["Si", 0.6659, 0.1673, 0.0543], ["Si", 0.8334, 0.5009, 0.0546], ["Si", 0.9998, 0.8349, 0.0547], ["Si", 0.9993, 0.3341, 0.0546], ["C", 0.1667, 0.5, 0.0682], ["C", 0.3333, 0.8333, 0.0682], ["C", 0.1667, 1.0, 0.0682], ["C", 0.3333, 0.3333, 0.0682], ["C", 0.5, 0.6667, 0.0682], ["C", 0.5, 0.1667, 0.0682], ["C", 0.6667, 0.5, 0.0682], ["C", 0.8333, 0.8333, 0.0682], ["C", 0.6667, 1.0, 0.0682], ["C", 0.8333, 0.3333, 0.0682], ["C", 0.0, 0.6667, 0.0682], ["C", 0.0, 0.1667, 0.0682], ["Si", 0.1667, 0.5, 0.1093], ["Si", 0.3333, 0.8333, 0.1093], ["Si", 0.1667, 1.0, 0.1093], ["Si", 0.3333, 0.3333, 0.1093], ["Si", 0.5, 0.6667, 0.1093], ["Si", 0.5, 0.1667, 0.1093], ["Si", 0.6667, 0.5, 0.1093], ["Si", 0.8333, 0.8333, 0.1093], ["Si", 0.6667, 1.0, 0.1093], ["Si", 0.8333, 0.3333, 0.1093], ["Si", 0.0, 0.6667, 0.1093], ["Si", 0.0, 0.1667, 0.1093], ["C", 0.1667, 0.6667, 0.123], ["C", 0.3333, 0.0, 0.123], ["C", 0.1667, 0.1667, 0.123], ["C", 0.3333, 0.5, 0.123], ["C", 0.5, 0.8333, 0.123], ["C", 0.5, 0.3333, 0.123], ["C", 0.6667, 0.6667, 0.123], ["C", 0.8333, 0.0, 0.123], ["C", 0.6667, 0.1667, 0.123], ["C", 0.8333, 0.5, 0.123], ["C", 0.0, 0.8333, 0.123], ["C", 0.0, 0.3333, 0.123], ["Si", 0.1667, 0.6667, 0.164], ["Si", 0.3333, 0.0, 0.164], ["Si", 0.1667, 0.1667, 0.164], ["Si", 0.3333, 0.5, 0.164], ["Si", 0.5, 0.8333, 0.164], ["Si", 0.5, 0.3333, 0.164], ["Si", 0.6667, 0.6667, 0.164], ["Si", 0.8333, 0.0, 0.164], ["Si", 0.6667, 0.1667, 0.164], ["Si", 0.8333, 0.5, 0.164], ["Si", 0.0, 0.8333, 0.164], ["Si", 0.0, 0.3333, 0.164], ["C", 1.0, 0.5, 0.1776], ["C", 0.1667, 0.8333, 0.1776], ["C", 0.0, 0.0, 0.1776], ["C", 0.1667, 0.3333, 0.1776], ["C", 0.3333, 0.6667, 0.1776], ["C", 0.3333, 0.1667, 0.1776], ["C", 0.5, 0.5, 0.1776], ["C", 0.6667, 0.8333, 0.1776], ["C", 0.5, 1.0, 0.1776], ["C", 0.6667, 0.3333, 0.1776], ["C", 0.8333, 0.6667, 0.1776], ["C", 0.8333, 0.1667, 0.1776], ["Si", 1.0, 0.5, 0.2187], ["Si", 0.1667, 0.8333, 0.2187], ["Si", 0.0, 0.0, 0.2187], ["Si", 0.1667, 0.3333, 0.2187], ["Si", 0.3333, 0.6667, 0.2187], ["Si", 0.3333, 0.1667, 0.2187], ["Si", 0.5, 0.5, 0.2187], ["Si", 0.6667, 0.8333, 0.2187], ["Si", 0.5, 1.0, 0.2187], ["Si", 0.6667, 0.3333, 0.2187], ["Si", 0.8333, 0.6667, 0.2187], ["Si", 0.8333, 0.1667, 0.2187], ["C", 0.1667, 0.6667, 0.2324], ["C", 0.3333, 0.0, 0.2324], ["C", 0.1667, 0.1667, 0.2324], ["C", 0.3333, 0.5, 0.2324], ["C", 0.5, 0.8333, 0.2324], ["C", 0.5, 0.3333, 0.2324], ["C", 0.6667, 0.6667, 0.2324], ["C", 0.8333, 0.0, 0.2324], ["C", 0.6667, 0.1667, 0.2324], ["C", 0.8333, 0.5, 0.2324], ["C", 0.0, 0.8333, 0.2324], ["C", 0.0, 0.3333, 0.2324], ["H", 0.1667, 0.6667, 0.2556], ["H", 0.3333, 0.0, 0.2556], ["H", 0.1667, 0.1667, 0.2556], ["H", 0.3333, 0.5, 0.2556], ["H", 0.5, 0.8333, 0.2556], ["H", 0.5, 0.3333, 0.2556], ["H", 0.6667, 0.6667, 0.2556], ["H", 0.8333, 0.0, 0.2556], ["H", 0.6667, 0.1667, 0.2556], ["H", 0.8333, 0.5, 0.2556], ["H", 0.0, 0.8333, 0.2556], ["H", 0.0, 0.3333, 0.2556], ["Mg", 0.3048, 0.7895, 0.7728], ["Hf", 0.9707, 0.8333, 0.9364], ["O", 0.3412, 0.2181, 0.7425], ["N", 0.1576, 0.997, 0.6831], ["N", 0.5121, 0.5024, 0.6304], ["O", 0.4835, 0.9868, 0.8438], ["Mg", 0.4331, 0.1513, 0.7727], ["O", 0.6565, 0.8531, 0.9624], ["N", 0.8226, 0.5772, 0.828], ["O", 0.3146, 0.332, 0.9068], ["O", 0.6625, 0.7948, 0.8472], ["N", 0.3191, 0.8387, 0.9108], ["Mg", 0.1425, 0.163, 0.89], ["Hf", 0.5873, 0.0927, 0.8818], ["Mg", 0.2968, 0.6656, 0.8822], ["N", 0.2635, 0.1346, 0.8008], ["O", 0.9789, 0.0001, 0.9633], ["Mg", 0.5029, 0.8329, 0.6553], ["Hf", 0.1652, 0.1497, 0.6559], ["Hf", 0.4785, 0.3463, 0.8874], ["O", 0.1485, 0.9939, 0.9106], ["Hf", 0.1626, 0.1786, 0.7654], ["N", 0.6779, 0.3354, 0.6327], ["Mg", 0.143, 0.8236, 0.888], ["O", 0.5037, 0.661, 0.6809], ["O", 0.2597, 0.3978, 0.7922], ["Hf", 0.3451, 0.6291, 0.7127], ["Mg", 0.7513, 0.3592, 0.8266], ["Hf", 0.0096, 0.351, 0.6597], ["N", 0.654, 0.0094, 0.9119], ["Mg", 0.1615, 0.6595, 0.6599], ["O", 0.3244, 0.1769, 0.8606], ["Hf", 0.9893, 0.8033, 0.6609], ["Mg", 0.0134, 0.3492, 0.9449], ["O", 0.1043, 0.2379, 0.8501], ["O", 0.895, 0.4156, 0.7449], ["O", 0.7432, 0.1196, 0.7377], ["O", 0.1053, 0.7268, 0.7871], ["O", 0.0146, 0.5124, 0.9638], ["Mg", 0.7093, 0.5002, 0.7742], ["O", 0.6514, 0.4822, 0.6955], ["N", 0.5021, 0.0062, 0.6344], ["N", 0.3217, 0.1465, 0.6328], ["N", 0.5172, 0.1941, 0.9088], ["Hf", 0.482, 0.8234, 0.9334], ["O", 0.8487, 0.3263, 0.6857], ["N", 0.9876, 0.2303, 0.9062], ["O", 0.1668, 0.3466, 0.9657], ["N", 0.1818, 0.4978, 0.6839], ["O", 0.4827, 0.449, 0.8467], ["Hf", 0.5887, 0.9039, 0.8214], ["Hf", 0.4539, 0.305, 0.7058], ["O", 0.6657, 0.8437, 0.6306], ["Hf", 0.3322, 0.0388, 0.9346], ["O", 0.3666, 0.8178, 0.6916], ["O", 0.4346, 0.7551, 0.7995], ["Hf", 0.6621, 0.6837, 0.7149], ["Hf", 0.6576, 0.6162, 0.8297], ["Mg", 0.3279, 0.3488, 0.9481], ["O", 0.6738, 0.3534, 0.9644], ["O", 0.9431, 0.3963, 0.8061], ["Mg", 0.1065, 0.4505, 0.7753], ["Mg", 0.6766, 0.503, 0.6508], ["O", 0.8312, 0.6774, 0.9648], ["Hf", 0.5434, 0.9784, 0.7198], ["O", 0.6635, 0.0005, 0.6805], ["Hf", 0.0387, 0.637, 0.8275], ["N", 0.8312, 0.8317, 0.6875], ["Hf", 0.9878, 0.3222, 0.8667], ["Hf", 0.3321, 0.9987, 0.6598], ["O", 0.804, 0.6424, 0.7427], ["Hf", 0.8442, 0.05, 0.9315], ["Mg", 0.8536, 0.5119, 0.7115], ["O", 0.6022, 0.5949, 0.7899], ["O", 0.4854, 0.0056, 0.9629], ["Mg", 0.9304, 0.2712, 0.7196], ["N", 0.588, 0.8135, 0.7339], ["O", 0.4515, 0.517, 0.73], ["O", 0.8375, 0.6694, 0.6307], ["O", 0.0187, 0.4975, 0.6311], ["N", 0.5015, 0.147, 0.692], ["N", 0.6391, 0.2912, 0.7875], ["N", 0.9865, 0.992, 0.633], ["Hf", 0.285, 0.2956, 0.8272], ["O", 0.8399, 0.1706, 0.6327], ["O", 0.3212, 0.3288, 0.6804], ["Mg", 0.0052, 0.9883, 0.7106], ["O", 0.9892, 0.1617, 0.6835], ["O", 0.0301, 0.2628, 0.7558], ["O", 0.7376, 0.0421, 0.7946], ["O", 0.5055, 0.5063, 0.9643], ["O", 0.1428, 0.8303, 0.8466], ["O", 0.6399, 0.5361, 0.9017], ["Mg", 0.2928, 0.0181, 0.8341], ["Mg", 0.9873, 0.7924, 0.763], ["N", 0.3318, 0.1734, 0.9633], ["N", 0.8316, 0.1797, 0.9624], ["Mg", 0.672, 0.513, 0.9437], ["O", 0.1666, 0.3334, 0.6311], ["O", 0.468, 0.6885, 0.9021], ["N", 0.1063, 0.5401, 0.8613], ["O", 0.0055, 0.6934, 0.916], ["O", 0.9956, 0.6533, 0.6847], ["O", 0.4232, 0.9772, 0.7546], ["Mg", 0.4297, 0.5888, 0.7721], ["Hf", 0.3632, 0.5036, 0.6537], ["O", 0.3274, 0.6867, 0.9636], ["Mg", 0.6594, 0.7286, 0.8924], ["Mg", 0.6569, 0.1853, 0.9451], ["Hf", 0.6598, 0.1863, 0.66], ["O", 0.3369, 0.6646, 0.6318], ["O", 0.8381, 0.8671, 0.9116], ["Mg", 0.7855, 0.9702, 0.757], ["Mg", 0.1518, 0.6868, 0.9429], ["Hf", 0.7961, 0.2546, 0.774], ["N", 0.9917, 0.9807, 0.7539], ["Hf", 0.8184, 0.9746, 0.6597], ["N", 0.1671, 0.8238, 0.6352], ["O", 0.7651, 0.25, 0.8606], ["O", 0.262, 0.6101, 0.7527], ["O", 0.1611, 0.8548, 0.9639]]}, "structure_after_r2scan": {"lattice_angstrom": [[9.228, 5.328, 0.0], [-9.228, 5.328, 0.0], [0.0, 0.0, 46.055]], "sites_fractional": [["Si", 0.0026, 0.4977, 0.5951], ["Si", 0.1696, 0.829, 0.5972], ["Si", 0.9979, 0.9935, 0.5956], ["Si", 0.1669, 0.3283, 0.5934], ["Si", 0.335, 0.6639, 0.5949], ["Si", 0.3354, 0.1612, 0.5958], ["Si", 0.5057, 0.4952, 0.594], ["Si", 0.6664, 0.8295, 0.5945], ["Si", 0.5012, 0.9983, 0.5969], ["Si", 0.6689, 0.3293, 0.5963], ["Si", 0.8353, 0.664, 0.5945], ["Si", 0.8327, 0.1624, 0.5953], ["C", 0.1686, 0.6636, 0.582], ["C", 0.3343, 0.9952, 0.5819], ["C", 0.1666, 0.1622, 0.5818], ["C", 0.3344, 0.4967, 0.5817], ["C", 0.5001, 0.8306, 0.582], ["C", 0.5015, 0.3274, 0.5811], ["C", 0.6698, 0.6659, 0.5809], ["C", 0.8333, 0.9972, 0.5817], ["C", 0.668, 0.1627, 0.5819], ["C", 0.836, 0.4976, 0.5818], ["C", 0.0031, 0.8304, 0.582], ["C", 0.9998, 0.3294, 0.5818], ["Si", 0.167, 0.6667, 0.5407], ["Si", 0.3336, 0.999, 0.5409], ["Si", 0.1667, 0.1656, 0.5405], ["Si", 0.3334, 0.4995, 0.5403], ["Si", 0.4997, 0.8332, 0.5407], ["Si", 0.5002, 0.3316, 0.5406], ["Si", 0.6675, 0.6668, 0.5402], ["Si", 0.8331, 0.9996, 0.5405], ["Si", 0.6664, 0.1657, 0.5408], ["Si", 0.8337, 0.4995, 0.5407], ["Si", 0.001, 0.833, 0.5408], ["Si", 0.9994, 0.3324, 0.5404], ["C", 0.1667, 0.5, 0.5268], ["C", 0.3333, 0.8333, 0.5268], ["C", 0.1667, 1.0, 0.5268], ["C", 0.3333, 0.3333, 0.5268], ["C", 0.5, 0.6667, 0.5268], ["C", 0.5, 0.1667, 0.5268], ["C", 0.6667, 0.5, 0.5268], ["C", 0.8333, 0.8333, 0.5268], ["C", 0.6667, 1.0, 0.5268], ["C", 0.8333, 0.3333, 0.5268], ["C", 0.0, 0.6667, 0.5268], ["C", 0.0, 0.1667, 0.5268], ["Si", 0.1667, 0.5, 0.4857], ["Si", 0.3333, 0.8333, 0.4857], ["Si", 0.1667, 1.0, 0.4857], ["Si", 0.3333, 0.3333, 0.4857], ["Si", 0.5, 0.6667, 0.4857], ["Si", 0.5, 0.1667, 0.4857], ["Si", 0.6667, 0.5, 0.4857], ["Si", 0.8333, 0.8333, 0.4857], ["Si", 0.6667, 1.0, 0.4857], ["Si", 0.8333, 0.3333, 0.4857], ["Si", 0.0, 0.6667, 0.4857], ["Si", 0.0, 0.1667, 0.4857], ["C", 0.1667, 0.6667, 0.472], ["C", 0.3333, 0.0, 0.472], ["C", 0.1667, 0.1667, 0.472], ["C", 0.3333, 0.5, 0.472], ["C", 0.5, 0.8333, 0.472], ["C", 0.5, 0.3333, 0.472], ["C", 0.6667, 0.6667, 0.472], ["C", 0.8333, 0.0, 0.472], ["C", 0.6667, 0.1667, 0.472], ["C", 0.8333, 0.5, 0.472], ["C", 0.0, 0.8333, 0.472], ["C", 0.0, 0.3333, 0.472], ["Si", 0.1667, 0.6667, 0.431], ["Si", 0.3333, 0.0, 0.431], ["Si", 0.1667, 0.1667, 0.431], ["Si", 0.3333, 0.5, 0.431], ["Si", 0.5, 0.8333, 0.431], ["Si", 0.5, 0.3333, 0.431], ["Si", 0.6667, 0.6667, 0.431], ["Si", 0.8333, 0.0, 0.431], ["Si", 0.6667, 0.1667, 0.431], ["Si", 0.8333, 0.5, 0.431], ["Si", 0.0, 0.8333, 0.431], ["Si", 0.0, 0.3333, 0.431], ["C", 1.0, 0.5, 0.4175], ["C", 0.1667, 0.8333, 0.4175], ["C", 0.0, 0.0, 0.4175], ["C", 0.1667, 0.3333, 0.4175], ["C", 0.3333, 0.6667, 0.4175], ["C", 0.3333, 0.1667, 0.4175], ["C", 0.5, 0.5, 0.4175], ["C", 0.6667, 0.8333, 0.4175], ["C", 0.5, 1.0, 0.4175], ["C", 0.6667, 0.3333, 0.4175], ["C", 0.8333, 0.6667, 0.4175], ["C", 0.8333, 0.1667, 0.4175], ["Si", 1.0, 0.5, 0.3763], ["Si", 0.1667, 0.8333, 0.3763], ["Si", 0.0, 0.0, 0.3763], ["Si", 0.1667, 0.3333, 0.3763], ["Si", 0.3333, 0.6667, 0.3763], ["Si", 0.3333, 0.1667, 0.3763], ["Si", 0.5, 0.5, 0.3763], ["Si", 0.6667, 0.8333, 0.3763], ["Si", 0.5, 1.0, 0.3763], ["Si", 0.6667, 0.3333, 0.3763], ["Si", 0.8333, 0.6667, 0.3763], ["Si", 0.8333, 0.1667, 0.3763], ["C", 0.1667, 0.6667, 0.3627], ["C", 0.3333, 0.0, 0.3627], ["C", 0.1667, 0.1667, 0.3627], ["C", 0.3333, 0.5, 0.3627], ["C", 0.5, 0.8333, 0.3627], ["C", 0.5, 0.3333, 0.3627], ["C", 0.6667, 0.6667, 0.3627], ["C", 0.8333, 0.0, 0.3627], ["C", 0.6667, 0.1667, 0.3627], ["C", 0.8333, 0.5, 0.3627], ["C", 0.0, 0.8333, 0.3627], ["C", 0.0, 0.3333, 0.3627], ["H", 0.1667, 0.6667, 0.3394], ["H", 0.3333, 0.0, 0.3394], ["H", 0.1667, 0.1667, 0.3394], ["H", 0.3333, 0.5, 0.3394], ["H", 0.5, 0.8333, 0.3394], ["H", 0.5, 0.3333, 0.3394], ["H", 0.6667, 0.6667, 0.3394], ["H", 0.8333, 0.0, 0.3394], ["H", 0.6667, 0.1667, 0.3394], ["H", 0.8333, 0.5, 0.3394], ["H", 0.0, 0.8333, 0.3394], ["H", 0.0, 0.3333, 0.3394], ["Si", 0.9997, 0.5024, 0.9994], ["Si", 0.1651, 0.8398, 0.0007], ["Si", 0.996, 0.0043, 0.9995], ["Si", 0.1649, 0.3366, 0.0005], ["Si", 0.3305, 0.6695, 0.9997], ["Si", 0.3322, 0.1704, 0.9997], ["Si", 0.5005, 0.5036, 0.9997], ["Si", 0.6645, 0.8381, 0.9986], ["Si", 0.4951, 0.0013, 0.0], ["Si", 0.6656, 0.3383, 0.0001], ["Si", 0.8316, 0.6695, 0.0009], ["Si", 0.831, 0.1697, 0.9991], ["C", 0.1649, 0.671, 0.0131], ["C", 0.3317, 0.0027, 0.0138], ["C", 0.1638, 0.1686, 0.0134], ["C", 0.3331, 0.504, 0.0132], ["C", 0.4979, 0.8357, 0.013], ["C", 0.4994, 0.3371, 0.0139], ["C", 0.6657, 0.6715, 0.013], ["C", 0.8303, 0.0025, 0.0132], ["C", 0.6632, 0.1685, 0.0129], ["C", 0.8338, 0.5035, 0.0135], ["C", 0.9982, 0.8376, 0.0133], ["C", 0.998, 0.336, 0.0136], ["Si", 0.1663, 0.6673, 0.0545], ["Si", 0.3333, 0.0004, 0.0547], ["Si", 0.1658, 0.1667, 0.0544], ["Si", 0.3335, 0.5007, 0.0544], ["Si", 0.4998, 0.8337, 0.0544], ["Si", 0.4998, 0.3338, 0.0546], ["Si", 0.6663, 0.6676, 0.0544], ["Si", 0.8328, 0.0003, 0.0543], ["Si", 0.6658, 0.1667, 0.0543], ["Si", 0.8335, 0.5003, 0.0546], ["Si", 0.9997, 0.8342, 0.0547], ["Si", 0.9994, 0.3335, 0.0545], ["C", 0.1667, 0.5, 0.0682], ["C", 0.3333, 0.8333, 0.0682], ["C", 0.1667, 1.0, 0.0682], ["C", 0.3333, 0.3333, 0.0682], ["C", 0.5, 0.6667, 0.0682], ["C", 0.5, 0.1667, 0.0682], ["C", 0.6667, 0.5, 0.0682], ["C", 0.8333, 0.8333, 0.0682], ["C", 0.6667, 1.0, 0.0682], ["C", 0.8333, 0.3333, 0.0682], ["C", 0.0, 0.6667, 0.0682], ["C", 0.0, 0.1667, 0.0682], ["Si", 0.1667, 0.5, 0.1093], ["Si", 0.3333, 0.8333, 0.1093], ["Si", 0.1667, 1.0, 0.1093], ["Si", 0.3333, 0.3333, 0.1093], ["Si", 0.5, 0.6667, 0.1093], ["Si", 0.5, 0.1667, 0.1093], ["Si", 0.6667, 0.5, 0.1093], ["Si", 0.8333, 0.8333, 0.1093], ["Si", 0.6667, 1.0, 0.1093], ["Si", 0.8333, 0.3333, 0.1093], ["Si", 0.0, 0.6667, 0.1093], ["Si", 0.0, 0.1667, 0.1093], ["C", 0.1667, 0.6667, 0.123], ["C", 0.3333, 0.0, 0.123], ["C", 0.1667, 0.1667, 0.123], ["C", 0.3333, 0.5, 0.123], ["C", 0.5, 0.8333, 0.123], ["C", 0.5, 0.3333, 0.123], ["C", 0.6667, 0.6667, 0.123], ["C", 0.8333, 0.0, 0.123], ["C", 0.6667, 0.1667, 0.123], ["C", 0.8333, 0.5, 0.123], ["C", 0.0, 0.8333, 0.123], ["C", 0.0, 0.3333, 0.123], ["Si", 0.1667, 0.6667, 0.164], ["Si", 0.3333, 0.0, 0.164], ["Si", 0.1667, 0.1667, 0.164], ["Si", 0.3333, 0.5, 0.164], ["Si", 0.5, 0.8333, 0.164], ["Si", 0.5, 0.3333, 0.164], ["Si", 0.6667, 0.6667, 0.164], ["Si", 0.8333, 0.0, 0.164], ["Si", 0.6667, 0.1667, 0.164], ["Si", 0.8333, 0.5, 0.164], ["Si", 0.0, 0.8333, 0.164], ["Si", 0.0, 0.3333, 0.164], ["C", 1.0, 0.5, 0.1776], ["C", 0.1667, 0.8333, 0.1776], ["C", 0.0, 0.0, 0.1776], ["C", 0.1667, 0.3333, 0.1776], ["C", 0.3333, 0.6667, 0.1776], ["C", 0.3333, 0.1667, 0.1776], ["C", 0.5, 0.5, 0.1776], ["C", 0.6667, 0.8333, 0.1776], ["C", 0.5, 1.0, 0.1776], ["C", 0.6667, 0.3333, 0.1776], ["C", 0.8333, 0.6667, 0.1776], ["C", 0.8333, 0.1667, 0.1776], ["Si", 1.0, 0.5, 0.2187], ["Si", 0.1667, 0.8333, 0.2187], ["Si", 0.0, 0.0, 0.2187], ["Si", 0.1667, 0.3333, 0.2187], ["Si", 0.3333, 0.6667, 0.2187], ["Si", 0.3333, 0.1667, 0.2187], ["Si", 0.5, 0.5, 0.2187], ["Si", 0.6667, 0.8333, 0.2187], ["Si", 0.5, 1.0, 0.2187], ["Si", 0.6667, 0.3333, 0.2187], ["Si", 0.8333, 0.6667, 0.2187], ["Si", 0.8333, 0.1667, 0.2187], ["C", 0.1667, 0.6667, 0.2324], ["C", 0.3333, 0.0, 0.2324], ["C", 0.1667, 0.1667, 0.2324], ["C", 0.3333, 0.5, 0.2324], ["C", 0.5, 0.8333, 0.2324], ["C", 0.5, 0.3333, 0.2324], ["C", 0.6667, 0.6667, 0.2324], ["C", 0.8333, 0.0, 0.2324], ["C", 0.6667, 0.1667, 0.2324], ["C", 0.8333, 0.5, 0.2324], ["C", 0.0, 0.8333, 0.2324], ["C", 0.0, 0.3333, 0.2324], ["H", 0.1667, 0.6667, 0.2556], ["H", 0.3333, 0.0, 0.2556], ["H", 0.1667, 0.1667, 0.2556], ["H", 0.3333, 0.5, 0.2556], ["H", 0.5, 0.8333, 0.2556], ["H", 0.5, 0.3333, 0.2556], ["H", 0.6667, 0.6667, 0.2556], ["H", 0.8333, 0.0, 0.2556], ["H", 0.6667, 0.1667, 0.2556], ["H", 0.8333, 0.5, 0.2556], ["H", 0.0, 0.8333, 0.2556], ["H", 0.0, 0.3333, 0.2556], ["Mg", 0.311, 0.7606, 0.7733], ["Hf", 0.9716, 0.8245, 0.9367], ["O", 0.3372, 0.1937, 0.7424], ["N", 0.158, 0.9886, 0.6826], ["N", 0.515, 0.4957, 0.63], ["O", 0.4797, 0.9492, 0.8435], ["Mg", 0.4329, 0.1248, 0.772], ["O", 0.6569, 0.8473, 0.9625], ["N", 0.8267, 0.5504, 0.8287], ["O", 0.3197, 0.3116, 0.9058], ["O", 0.6694, 0.7693, 0.8468], ["N", 0.3234, 0.8322, 0.91], ["Mg", 0.134, 0.1509, 0.8936], ["Hf", 0.5748, 0.0677, 0.8817], ["Mg", 0.2973, 0.6547, 0.8821], ["N", 0.2603, 0.1002, 0.8008], ["O", 0.9784, 0.9923, 0.9632], ["Mg", 0.5023, 0.8237, 0.6555], ["Hf", 0.1621, 0.1425, 0.6566], ["Hf", 0.4868, 0.3294, 0.887], ["O", 0.1504, 0.9855, 0.9106], ["Hf", 0.163, 0.1515, 0.7664], ["N", 0.6786, 0.3269, 0.6328], ["Mg", 0.1457, 0.8168, 0.8882], ["O", 0.5043, 0.6414, 0.6812], ["O", 0.2658, 0.366, 0.7934], ["Hf", 0.3472, 0.6065, 0.7129], ["Mg", 0.7488, 0.3316, 0.8268], ["Hf", 0.0081, 0.345, 0.6594], ["N", 0.6516, 0.9936, 0.9113], ["Mg", 0.1675, 0.6533, 0.6602], ["O", 0.369, 0.1585, 0.8575], ["Hf", 0.9911, 0.7924, 0.6602], ["Mg", 0.0111, 0.3404, 0.9447], ["O", 0.1127, 0.2115, 0.8519], ["O", 0.8835, 0.3916, 0.7451], ["O", 0.7466, 0.0955, 0.7381], ["O", 0.1107, 0.6997, 0.7876], ["O", 0.0138, 0.5057, 0.9637], ["Mg", 0.7189, 0.4726, 0.772], ["O", 0.6539, 0.468, 0.6949], ["N", 0.5034, 0.9994, 0.6345], ["N", 0.3203, 0.1423, 0.6328], ["N", 0.5227, 0.1812, 0.91], ["Hf", 0.4824, 0.811, 0.9334], ["O", 0.849, 0.3163, 0.6863], ["N", 0.9854, 0.2164, 0.9062], ["O", 0.1684, 0.3422, 0.965], ["N", 0.1827, 0.4868, 0.6836], ["O", 0.4868, 0.4291, 0.8459], ["Hf", 0.593, 0.8759, 0.8218], ["Hf", 0.4529, 0.2962, 0.7064], ["O", 0.6649, 0.837, 0.6306], ["Hf", 0.3353, 0.0334, 0.9355], ["O", 0.3706, 0.7975, 0.6932], ["O", 0.4429, 0.7254, 0.7997], ["Hf", 0.6686, 0.6668, 0.7143], ["Hf", 0.6634, 0.5911, 0.829], ["Mg", 0.3299, 0.3441, 0.9472], ["O", 0.6729, 0.3468, 0.9646], ["O", 0.947, 0.3679, 0.8074], ["Mg", 0.1181, 0.422, 0.7781], ["Mg", 0.6767, 0.4941, 0.6507], ["O", 0.831, 0.6708, 0.9648], ["Hf", 0.5447, 0.9545, 0.7202], ["O", 0.662, 0.9886, 0.6806], ["Hf", 0.0406, 0.6109, 0.8281], ["N", 0.8322, 0.8194, 0.6871], ["Hf", 0.9869, 0.2973, 0.8655], ["Hf", 0.3337, 0.9961, 0.6589], ["O", 0.8111, 0.623, 0.7417], ["Hf", 0.8392, 0.0369, 0.9321], ["Mg", 0.8565, 0.4947, 0.7104], ["O", 0.6139, 0.5702, 0.7889], ["O", 0.485, 0.9983, 0.963], ["Mg", 0.9312, 0.2525, 0.7196], ["N", 0.5875, 0.7898, 0.7343], ["O", 0.4582, 0.4921, 0.7301], ["O", 0.8371, 0.6623, 0.6305], ["O", 0.0201, 0.4931, 0.6311], ["N", 0.5002, 0.137, 0.6918], ["N", 0.6397, 0.2641, 0.7874], ["N", 0.9857, 0.9848, 0.6331], ["Hf", 0.2912, 0.262, 0.8282], ["O", 0.8394, 0.1638, 0.6326], ["O", 0.3252, 0.3215, 0.68], ["Mg", 0.0062, 0.9688, 0.7113], ["O", 0.9882, 0.1524, 0.6832], ["O", 0.0331, 0.2419, 0.7561], ["O", 0.7399, 0.0158, 0.7952], ["O", 0.5055, 0.5017, 0.9641], ["O", 0.1445, 0.8048, 0.847], ["O", 0.6428, 0.5214, 0.9015], ["Mg", 0.3019, 0.9856, 0.8327], ["Mg", 0.9925, 0.7674, 0.763], ["N", 0.3317, 0.1686, 0.9631], ["N", 0.8303, 0.1715, 0.9621], ["Mg", 0.672, 0.5058, 0.944], ["O", 0.1656, 0.3265, 0.631], ["O", 0.4673, 0.6736, 0.9026], ["N", 0.1084, 0.5137, 0.8612], ["O", 0.0071, 0.6856, 0.916], ["O", 0.9988, 0.6442, 0.6843], ["O", 0.4235, 0.9499, 0.7551], ["Mg", 0.4379, 0.561, 0.7718], ["Hf", 0.3644, 0.4939, 0.6524], ["O", 0.3266, 0.6802, 0.9637], ["Mg", 0.6596, 0.7122, 0.8919], ["Mg", 0.6568, 0.1792, 0.9451], ["Hf", 0.6606, 0.1793, 0.6604], ["O", 0.3382, 0.6585, 0.6319], ["O", 0.8365, 0.8545, 0.9119], ["Mg", 0.7834, 0.9433, 0.7575], ["Mg", 0.1529, 0.6799, 0.9431], ["Hf", 0.7995, 0.2301, 0.7742], ["N", 0.9913, 0.9549, 0.7546], ["Hf", 0.8178, 0.9643, 0.6598], ["N", 0.169, 0.8171, 0.635], ["O", 0.7599, 0.2191, 0.8602], ["O", 0.2664, 0.5796, 0.7536], ["O", 0.1622, 0.8487, 0.9639]]}, "definitions": "The barrier for holes is the channel's valence edge less the insulator's, and that for electrons is the insulator's conduction edge less the channel's. By our own rule, the glass's valence edge passes over one filled level for every 20 anions, which in oxides usually puts it 0.2 to 0.7 eV under the highest, and with nitrogen can put it further. Its conduction edge passes over up to as many empty levels that are spread over fewer than ten atoms.", "run_times": ["r²SCAN and HSE06 on the channel's crystal (8 atoms): 8 s on 16 vCPUs (Intel Xeon).", "melt, quench and vibrations of the glass with PET-MAD, 6 runs (115 atoms): 2,309 to 3,335 s each on 4 vCPUs (AMD EPYC).", "r²SCAN relaxation of the glass in the DFT code, 6 runs (115 atoms): 183 to 632 s each on 16 vCPUs (AMD EPYC, Intel Xeon).", "levels of the glass in the DFT code, once with HSE06 and twice with dielectric-dependent PBE0, 6 runs (115 atoms): 439 to 1,338 s each on 16 vCPUs (AMD EPYC, Intel Xeon).", "melt and quench of the insulator on the channel with PET-MAD, 10 runs (289 atoms): 1,549 to 2,110 s each on 16 vCPUs (AMD EPYC).", "r²SCAN relaxation of the stack in the DFT code, 10 runs (385 atoms): 324 to 652 s each on 16 vCPUs (Intel Xeon)."]}